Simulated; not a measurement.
{"property": "capture of carriers at a defect's level", "host": "wurtzite AlN", "formula": "AlN", "space_group": "P6_3mc", "defect": "Ga on a site of Al next to O on a site of N", "symbol": "Ga_Al–O_N", "level": "(+1/0)", "series": ["Capture at the levels of Ga_Al–O_N in wurtzite AlN", "Capture at the (+1/0) level of Ga_Al in wurtzite AlN, alone and with a neighbouring defect", "Capture at the (+1/0) level of O_N in wurtzite AlN, alone and with a neighbouring defect"], "method": "Every value is calculated by DFT, and not measured, in our plane-wave PAW DFT code. Each is under its method's name: the screened hybrid HSE06; DD-r²SCAN, which is r²SCAN with a share of 1/ε∞ = 0.236 of unscreened exact exchange; the middle-range hybrid HISS; or plain r²SCAN, whose gap is too narrow. The cell has 160 sites, on r²SCAN's lattice, with one mean-value k-point and smooth cutoffs centred on 510 eV (HSE06 and HISS) and 540 eV (DD-r²SCAN and r²SCAN). Each charge's start came from a search of many sites, shapes and spins in r²SCAN and HSE06, on an earlier build. HSE06 relaxed those starts. To find two states that a downhill path joins, one charge's structure is then given the other charge and relaxed. Each method relaxed both states at those spins, and followed each along the line through the minima, with closed shells kept unpolarised. Lower electronic states were searched for at both minima's structures, and not at the other points. The points take a looser SCF tolerance than the default, which moved a test's energy by under 0.2 meV. Where the carrier leaves its orbital on the defect, the difference of the two curves is extended as a straight line. Levels have Kumagai and Oba's correction (Phys. Rev. B 89, 195205), and count from that method's own band edges. The ions beyond the cell are added, as a second vibration that a point charge displaces, to the relaxation energies, Huang–Rhys factors, light, barriers and cross-sections. Cross-sections follow Alkauskas, Yan and Van de Walle (Phys. Rev. B 90, 075202), on each method's anharmonic curves. All take HSE06's electron–phonon coupling with the bands within 26 meV of the edge, uncorrected for the cell's charge, and a point charge's Sommerfeld factor at HSE06's harmonic mean mass. That analysis is by our own code. There is no spin–orbit coupling, dispersion term, vibrational entropy or narrowing of the gap by vibrations.", "lab_check": {"result": "This kind missed most of the marks that were set before it was compared with measurements. Only its levels passed. The figures are HSE06's, mostly for Si, Ge and GaN, and no gate oxide or silicon nitride was checked.", "levels": "Passed in HSE06 and DD-r²SCAN, and missed in the other two. 55 of 57 were found, and missed by 0.13 eV on average (10% of the gap), and by up to 0.67. DD-r²SCAN's missed by 0.13, HISS's by 0.18 and r²SCAN's by 0.28. Differences within a host missed by 0.14 eV, which is 90% of their mean size, though those over 0.2 eV had the right sign in 93% of pairs. The only three in oxides (Ga₂O₃ and ZnO) were all about 0.4 eV too shallow (34 to 71% of their depth). HSE06's gaps of GaN and AlN are 8% too narrow, and the other hybrids' 5 to 16% too wide. Oxides' gaps may be further off.", "relaxation_energies": "Missed. 20 were too large by 0.17 eV on average (53% of the measured mean), as an offset and not a factor, and the other hybrids' were larger still. In GaN about 0.07 eV of that comes from how the measured ones are defined. Changes within a host were good to 28%, and those over 0.1 eV had the right sign in 96% of pairs. Ten phonon energies were 37% too low, largely as they leave out the ions beyond the cell.", "light": "Missed. All 16 energies were too low, by 0.45 eV on average (17%; DD-r²SCAN's missed by 12% and HISS's by 11%) and by up to 1.3 in ZnO, though changes over 0.2 eV within a host all had the right sign. Ten widths in GaN were within 11% on average, but their order was unreliable.", "cross_sections": "Missed badly. 30 of 44 got a value. The 16 that release under three times their relaxation energy were off by a median factor of 10, and by up to 10⁵. The other 14 were off by a median factor of about 6,000, and by up to 10¹⁰ or more, nearly all too low, as were all 7 at attractive centres.", "barriers": "Missed. The cross-sections' own had a value for only 11, which missed by 0.02 eV on average, or as much as their size. Of the 16 classical barriers on the curves, 8 were under 0.1 eV, and the rest were 0.12 to 2.3 eV. So a high barrier or a small cross-section here doesn't show that the real capture is slow."}, "known_error": "A random sample, of 69 levels of 25 defects, was repeated in HSE06 in a cell about twice as large, at one k-point. In gaps over 2 eV the levels moved by 0.3% of the gap on average, the relaxation energies by 1.5% of their mean and the barriers by 5% of theirs. In narrower gaps those were 1.3%, 7% and 27%, the last mostly in a few cases. Cross-sections typically moved under twofold, but at worst by over 10⁵ (in Ge). By the later, fuller set of those repeats, about one in nine distances between the minima, and one in seven Huang–Rhys factors, moved by 10% or more. Searching 26 crossings in all coordinates changed their barriers by about 20% of their mean, and lowered 5 by over 0.1 eV. In a small cell, VASP's HSE06 repeated 172 sums of the two relaxation energies to 0.3% of their mean in the wider gaps, and to 0.5% in the narrower. In one more it ended in another electronic state, and was 55% higher. A barrier that rests on an extended curve is rough. Searching 61 defects again, with three times the random moves, found a lower state at 7 of their 183 stable charges (4%).", "definitions": "Q is the mass-weighted distance along the straight line from the higher charge's minimum (x = 0) to the lower's (x = 1). A charge's relaxation energy is its energy at the other's structure above its own minimum. Its phonon energy is from the cell's curvature along Q about that minimum, and its Huang–Rhys factor counts the phonons in its relaxation. A barrier on the curves is the least classical energy at which the two states meet, with the carrier at its band's edge. Tunnelling or a crossing off the line can make a real activation energy far lower, and a repulsive centre's field adds to it. Marcus's is (released − λ)²/4λ, for the mean relaxation energy λ, where the two are within twofold. A capture is inverted if it releases more than the final charge's relaxation energy. Light's energies are vertical ones, between the level and that band's edge. They're given where they lie in the gap and both charges keep the carrier on the defect, and don't show that it glows. A width is at half height, for a Gaussian. It takes one vibration along the line for all those in the cell, and so is narrower than they would give wherever soft and stiff ones both take part. A cross-section is for direct capture by many phonons alone, into one final structure, and is the coefficient over √(3kT/m), with the density-of-states mass. It leaves out capture through excited or hydrogen-like states, other vibrations, Auger capture and light, so a real one can be far larger. The carrier is taken to be in its band, though many oxides trap holes by themselves. A host's atom between the sites, with an empty site beside it, has sometimes just swung aside by about 1 Å, with its bonds whole. A small v is a vacancy.", "notes_with_values_in_HSE06_unless_they_name_another_method": ["Some of these results are doubtful; see the notes after them."], "band_gap_eV": {"HSE06": 5.59, "DD-r²SCAN": 6.65, "HISS": 6.62, "r²SCAN": 4.91}, "level_above_valence_band_eV": {"HSE06": 4.7, "DD-r²SCAN": 5.22, "HISS": 5.29, "r²SCAN": 4.1}, "distance_between_the_minima_u½Å": {"HSE06": 2.36, "DD-r²SCAN": 2.45, "HISS": 2.44, "r²SCAN": 2.38}, "longest_move_of_an_atom_Å": {"HSE06": 0.46, "DD-r²SCAN": 0.49, "HISS": 0.49, "r²SCAN": 0.47}, "part_of_each_relaxation_energy_from_ions_beyond_the_cell_eV": 0.2, "states": [{"charge": 1, "net_spin_μB": 0, "structure_in_HSE06": "One O lies on a 4-fold site of N, with 3 Al at 1.92 to 1.94 Å and 1 Ga at 2.09 Å. One Ga lies on a 4-fold site of Al, with 3 N at 1.90 to 1.91 Å and 1 O at 2.09 Å. Those two atoms are 2.09 Å apart.", "relaxation_energy_eV": {"HSE06": 1.53, "DD-r²SCAN": 1.65, "HISS": 1.68, "r²SCAN": 1.53}, "phonon_energy_meV": {"HSE06": 50, "DD-r²SCAN": 51, "HISS": 51, "r²SCAN": 49}, "Huang_Rhys_factor": {"HSE06": 28.0, "DD-r²SCAN": 30.0, "HISS": 31.0, "r²SCAN": 29.0}}, {"charge": 0, "net_spin_μB": 1, "structure_in_HSE06": "One O lies 0.55 Å from a 4-fold site of N, with 3 Al at 1.81 to 1.83 Å. One Ga lies on a 4-fold site of Al, with 3 N at 1.96 to 1.97 Å and 1 O at 2.52 Å. Those two atoms are 2.52 Å apart.", "relaxation_is_a_rough_one_from_an_extended_curve_in": "HSE06, DD-r²SCAN and r²SCAN", "relaxation_energy_eV": {"HSE06": 1.16, "DD-r²SCAN": 1.36, "HISS": 1.33, "r²SCAN": 1.17}, "phonon_energy_meV": {"HSE06": 42, "DD-r²SCAN": 44, "HISS": 44, "r²SCAN": 42}, "Huang_Rhys_factor": {"HSE06": 25.0, "DD-r²SCAN": 28.0, "HISS": 27.0, "r²SCAN": 25.0}}], "electron_capture": {"reaction": "Ga_Al–O_N(+1) + e⁻ → Ga_Al–O_N(0)", "centre": "attractive", "energy_released_eV": {"HSE06": 0.89, "DD-r²SCAN": 1.42, "HISS": 1.33, "r²SCAN": 0.81}, "barrier_rests_on_an_extended_curve_in": "HSE06, DD-r²SCAN and r²SCAN", "barrier_on_the_curves_eV": {"HSE06": 0.02, "DD-r²SCAN": 0.0, "HISS": 0.0, "r²SCAN": 0.04}, "Marcus's_barrier_eV": {"HSE06": 0.04, "DD-r²SCAN": 0.0, "HISS": 0.01, "r²SCAN": 0.05}, "absorbed_light_that_frees_the_carrier_eV": {"HSE06": 2.42, "DD-r²SCAN": 3.07, "HISS": 3.01, "r²SCAN": 2.33}, "doubts_on_the_cross_section": "A value over 1.4e-13 cm² passes what s-wave scattering allows at 300 K, so it only shows that the capture is very fast.", "direct_multiphonon_cross_section_at_300_K_cm²": {"HSE06": 1.4e-12, "DD-r²SCAN": 2.8e-12, "HISS": 3.4e-12, "r²SCAN": 8.4e-13}, "its_range_among_the_hybrids_in_decades": 0.4, "in_HSE06": {"coupling_eV_per_u½Å": 0.2, "coupling_taken_at": "Ga_Al–O_N(0)", "Sommerfeld_factor_at_300_K": 11.0, "coefficient_at_300_K_cm³_per_s": 3e-05, "cross_section_cm²": {"150 K": 2.9e-12, "450 K": 9.2e-13}, "its_activation_energy_near_300_K_eV": -0.03}}, "hole_capture": {"reaction": "Ga_Al–O_N(0) + h⁺ → Ga_Al–O_N(+1)", "centre": "neutral", "energy_released_eV": {"HSE06": 4.7, "DD-r²SCAN": 5.22, "HISS": 5.29, "r²SCAN": 4.1}, "barrier_on_the_curves_eV": {"DD-r²SCAN": "over 2.5", "HISS": "over 2.5"}, "Marcus's_barrier_eV": {"HSE06": 2.1, "DD-r²SCAN": 2.3, "HISS": 2.38, "r²SCAN": 1.4}, "emitted_light_eV": {"HSE06": 3.18, "DD-r²SCAN": 3.58, "HISS": 3.61, "r²SCAN": 2.57}, "its_width_at_0_K_eV": {"HSE06": 0.64, "DD-r²SCAN": 0.65, "HISS": 0.66, "r²SCAN": 0.64}, "doubts_on_the_cross_section": "In HSE06 the capture releases over three times its relaxation energy, where one vibration gives far too little, and other routes usually take over.", "direct_multiphonon_cross_section_at_300_K_cm²": {"HSE06": "under 1e-24", "DD-r²SCAN": "under 1e-24", "HISS": "under 1e-24", "r²SCAN": "under 1e-24"}, "in_HSE06": {"coupling_eV_per_u½Å": 0.015, "coupling_taken_at": "Ga_Al–O_N(0)", "Sommerfeld_factor_at_300_K": 1.0}}, "agreement_between_methods": {"the_level_lies": {"in the gap's upper half": "HSE06, DD-r²SCAN, HISS and r²SCAN"}, "the_lower_barrier_on_the_curves_is": {"the electron's": "HSE06, DD-r²SCAN, HISS and r²SCAN"}, "the_electron's_capture_is": {"not inverted": "HSE06, HISS and r²SCAN", "inverted": "DD-r²SCAN"}, "the_hole's_capture_is": {"inverted": "HSE06, DD-r²SCAN, HISS and r²SCAN"}, "range_of_λ_among_the_hybrids_as_percent_of_its_mean": 11}, "atoms_in_HSE06": {"orbital_that_takes_the_carrier": "By Löwdin's projections at x = 0.5 and one k-point, which can make like atoms differ, it has 37% on Ga1 (mostly p), 12% on O1 (mostly p) and 7% on N3 (mostly p), and 4% on the half of the atoms that is furthest from the defect.", "bonds_and_near_distances_that_change_most_Å_from_+1_to_0": ["O1–Ga1 2.087 → 2.518", "Al3–O1 1.944 → 1.813", "Al2–O1 1.922 → 1.823", "Al1–O1 1.922 → 1.828", "N2–Ga1 1.896 → 1.964", "N1–Ga1 1.896 → 1.963"], "columns": "atom | place at x = 0, in Å from the defect's middle | move to x = 1, in Å | moments at x = 0 and 1, in μB | Bader charges likewise", "nearest_atoms": ["O1 | 0.86 -0.49 -0.33 | 0.36 -0.22 -0.21 | 0.00 0.13 | -1.70 -1.78", "Ga1 | -0.86 0.49 0.33 | 0.06 -0.02 0.07 | 0.00 0.34 | 1.70 1.19", "N1 | -0.75 2.27 -0.32 | -0.04 0.04 0.01 | 0.00 0.05 | -2.25 -2.28", "N2 | -2.34 -0.49 -0.32 | -0.03 0.02 0.01 | 0.00 0.05 | -2.25 -2.28", "N3 | -0.75 0.43 2.24 | -0.07 0.04 0.13 | 0.00 0.09 | -2.26 -2.30"]}, "curves_in_HSE06": {"columns": "x | Q in u½Å | the cell's energy in eV above its own minimum, of Ga_Al–O_N(+1) | of Ga_Al–O_N(0). Brackets mark a point that the curve leaves out, as one charge's electrons are changing their state there or before it, and a dash one that wasn't obtained.", "points": ["-0.82 | -1.93 | 1.442 | (2.481)", "-0.57 | -1.34 | 0.633 | (1.712)", "-0.30 | -0.72 | 0.167 | (1.224)", "0.00 | 0.00 | 0.000 | (0.859)", "0.25 | 0.59 | 0.097 | 0.560", "0.50 | 1.18 | 0.367 | 0.272", "0.75 | 1.77 | 0.785 | 0.071", "1.00 | 2.36 | 1.329 | 0.000", "1.35 | 3.20 | 2.286 | 0.146", "1.72 | 4.05 | 3.474 | 0.597", "2.10 | 4.96 | 4.933 | 1.397", "2.51 | 5.92 | 6.702 | 2.600"]}, "host_crystal": {"primitive_cell_Å": ["3.1071 0.0000 0.0000", "-1.5536 2.6908 0.0000", "0.0000 0.0000 4.9789"], "supercell_matrix": [[-4, 0, 0], [1, -2, 2], [2, 5, 0]], "nearest_image_Å": 12.4, "means_over_directions_in_r²SCAN": {"optical_permittivity": 4.24, "static_permittivity": 8.23, "mean_longitudinal_optical_phonon_meV": 113}, "masses_of_one_band_and_valley_in_HSE06": {"electron": {"density_of_states": 0.3, "harmonic_mean": 0.3}, "hole": {"density_of_states": 1.6, "harmonic_mean": 0.64}}}, "notes_on_the_results": {"notes_with_values_in_HSE06_unless_they_name_another_method": ["Ga_Al–O_N(0) is never the lowest charge (a negative U), by at least 0.15 eV: +1 and -1 are equal at 4.55 eV from the valence band's edge."]}, "run_times": ["HSE06 relaxation and search for lower electronic states in our DFT code, 3 runs (160 atoms): 16 to 21 s each on one H100.", "HSE06 in our DFT code: both charges' relaxations, the points of both curves, and the searches for lower electronic states (160 atoms): 124 s on one H100.", "HSE06 relaxation of the perfect supercell, and band edges in the primitive cell, in our DFT code (160 atoms): 10 s on one H200.", "HSE06 electron–phonon couplings with the band edges in our DFT code (160 atoms): 95 s on one H100.", "DD-r²SCAN in our DFT code: both charges' relaxations, the points of both curves, and the searches for lower electronic states (160 atoms): 156 s on one H100.", "DD-r²SCAN relaxation of the perfect supercell, and band edges in the primitive cell, in our DFT code (160 atoms): 15 s on one H200.", "HISS in our DFT code: both charges' relaxations, the points of both curves, and the searches for lower electronic states (160 atoms): 172 s on one H100.", "HISS relaxation of the perfect supercell, and band edges in the primitive cell, in our DFT code (160 atoms): 26 s on one H200.", "r²SCAN in our DFT code: both charges' relaxations, the points of both curves, and the searches for lower electronic states (160 atoms): 542 s on 32 vCPUs (AMD EPYC 9755).", "r²SCAN relaxation of the perfect supercell, and band edges in the primitive cell, in our DFT code (160 atoms): 20 s on one H200."]}